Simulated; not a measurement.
{"formula": "KAg2PS4", "space_group": "I-42m", "property": "Seebeck coefficient against doping and temperature", "of": {"carriers": "holes"}, "method": {"name": "Boltzmann equation at a constant relaxation time, on r²SCAN's bands with spin–orbit coupling", "program": "The DFT code and BoltzTraP2 26.3.1", "known_error": "In our only tests with gaps over 1 eV in r²SCAN, on three oxides and TiCoSb, whose gaps reach 2.2 eV, it fell short of all 14 measured coefficients, typically by a third."}, "notes": ["BoltzTraP2 interpolated the bands from 113 k-points that symmetry leaves distinct, and misses further points near the edges by about 1 meV.", "Each mass is that of one parabolic band with as many holes and the same conductivity or Seebeck coefficient.", "The values without an axis are for grains of all orientations side by side.", "While one sign of carrier conducts, the coefficient depends on how the relaxation time changes with energy, and not on its length. The second set of values has scattering in proportion to the density of states, which in doped crystals missed measurements by more, nearly always falling short, and sometimes had the wrong sign.", "Doping only moves the Fermi level in the static crystal's bands, which is crude at 10²¹ per cm³. Phonon drag and polarons are left out, and whether the crystal can be so doped or so heated isn't calculated.", "The remaining notes are on the crystal's structure and ground state.", "r²SCAN puts Cu's and Ag's filled d levels too high, so such a compound's gap is typically 0.6 to 1.1 eV too narrow, and can close."], "caution": "Some of these results are doubtful; see the notes after them.", "structure": {"cell": {"a": 6.632, "c": 8.247}, "sites": [["K", "2a", 0, 0, 0], ["Ag", "4d", 0, 0.5, 0.25], ["P", "2b", 0, 0, 0.5], ["S", "8i", 0.1813, 0.1813, 0.3601]], "relaxed_in": "r²SCAN", "starting_structure": "a measured one from the Crystallography Open Database"}, "values": {"net_doping_per_cm3": [1e+18, 1e+19, 1e+20, 1e+21], "seebeck_coefficient_microvolt_per_K": {"300 K": [425, 233, 87, 57], "600 K": [545, 350, 187, 97], "900 K": [640, 443, 263, 126]}, "seebeck_coefficient_with_scattering_by_density_of_states_microvolt_per_K": {"300 K": [370, 183, 41, 4], "600 K": [460, 264, 87, 5], "900 K": [524, 327, 141, 22]}, "seebeck_coefficient_by_axis_microvolt_per_K": {"a": {"300 K": [426, 234, 88, 54], "600 K": [545, 350, 186, 94], "900 K": [638, 441, 260, 123]}, "c": {"300 K": [423, 231, 86, 62], "600 K": [545, 351, 190, 104], "900 K": [644, 448, 268, 132]}}, "conductivity_over_relaxation_time_1e18_per_ohm_m_s": {"300 K": [0.046, 0.45, 4.2, 31], "600 K": [0.041, 0.41, 3.8, 28], "900 K": [0.035, 0.35, 3.3, 25]}, "conductivity_over_relaxation_time_by_axis_1e18_per_ohm_m_s": {"a": {"300 K": [0.047, 0.47, 4.3, 32], "600 K": [0.042, 0.42, 3.9, 29], "900 K": [0.036, 0.35, 3.4, 25]}, "c": {"300 K": [0.044, 0.43, 3.9, 30], "600 K": [0.039, 0.39, 3.6, 28], "900 K": [0.033, 0.33, 3.1, 25]}}, "undoped_seebeck_coefficient_microvolt_per_K": {"900 K": -413}, "undoped_seebeck_coefficient_with_scattering_by_density_of_states_microvolt_per_K": {"900 K": -812}, "undoped_seebeck_coefficient_by_axis_microvolt_per_K": {"a": {"900 K": -446}, "c": {"900 K": -330}}, "undoped_conductivity_over_relaxation_time_1e18_per_ohm_m_s": {"900 K": 0.00017}, "undoped_conductivity_over_relaxation_time_by_axis_1e18_per_ohm_m_s": {"a": {"900 K": 0.00019}, "c": {"900 K": 0.00015}}, "undoped_carriers_of_each_sign_per_cm3": {"900 K": 1400000000000000.0}, "fermi_level_below_the_valence_band_top_eV": {"300 K": [-0.06, 0.0, 0.12, 0.32], "600 K": [-0.19, -0.06, 0.09, 0.3], "900 K": [-0.35, -0.17, 0.02, 0.27]}, "conductivity_mass_in_electron_masses": {"300 K": [0.61, 0.62, 0.68, 0.91], "600 K": [0.68, 0.69, 0.74, 0.99], "900 K": [0.81, 0.81, 0.86, 1.1]}, "seebeck_mass_in_electron_masses": {"300 K": [0.59, 0.59, 0.66, 1.9], "600 K": [0.74, 0.76, 0.92, 1.7], "900 K": [1.0, 1.0, 1.2, 1.6]}, "highest_power_factor_over_relaxation_time_1e10_W_per_m_K2_s": {"300 K": 10, "600 K": 27, "900 K": 41}, "doping_at_that_power_factor_per_cm3": {"300 K": 8e+20, "600 K": 8e+20, "900 K": 8e+20}, "seebeck_coefficient_at_that_power_factor_microvolt_per_K": {"300 K": 64, "600 K": 107, "900 K": 137}, "with_a_coefficient_of_at_least_100_microvolt_per_K": {"highest_power_factor_over_relaxation_time_1e10_W_per_m_K2_s": {"300 K": 3.1}, "doping_at_that_power_factor_per_cm3": {"300 K": 5e+19}, "seebeck_coefficient_at_that_power_factor_microvolt_per_K": {"300 K": 120}}, "gap_of_these_bands_eV": 1.6}, "ground_state": {"method": "r²SCAN", "program": "dft", "energy_above_hull_meV_per_atom": 0, "magnetic_order": "none"}, "notes_on_the_results": {"notes": ["The bands have a gap of 1.60 eV, against a gap of 1.61 eV without spin–orbit coupling.", "Within 0.3 eV of their top, the valence bands have maxima at the zone-boundary point k = (0, 0, 1) (one valley) and at the zone-boundary point k = (0.5, 0, 0.5) (4 valleys, 0.22 eV lower). Here k is in the reciprocal axes of the conventional cell. Valleys with a barrier of under 15 meV between them count as one.", "The undoped values hang on the gap, and the coefficient above all on the assumption that electrons and holes have the same relaxation time. At 900 K they hold only for a perfect crystal, since a real one's defects can outnumber so few carriers. At 900 K the coefficient can be tens of μV/K off, since the sums count no state over 18 kT from the Fermi level. At 300 and 600 K the gap is too wide for the sums to give them.", "The highest power factor is sought among the dopings of 10¹⁷ to 10²¹ per cm³ that give the coefficient the carriers' own sign, and leave the Fermi level within 0.5 eV of the gap. At 300 K its coefficient is under 100 μV/K in size, so the carriers' own conduction of heat would leave a poor thermoelectric."]}, "run_times": {"this_property": ["r²SCAN+SOC single point with band energies, 3 runs (8 atoms, 75 k-points): from 8 s (bands at 27 k-points) to 27 s (bands at 83 k-points) on 16 vCPUs (Intel Xeon), summing to 56 s.", "BoltzTraP2, band interpolation and Boltzmann transport (8 atoms, 10 bands, 113 irreducible k-points): 4 s on 4 vCPUs (AMD EPYC).", "BoltzTraP2, band interpolation and search for valleys (8 atoms, 10 bands, 113 irreducible k-points): 2 s on 4 vCPUs (AMD EPYC).", "Together these used 15 vCPU-minutes."]}}